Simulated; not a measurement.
{"formula": "SrMg2InSn", "space_group": "I4mm", "property": "Bader charges", "method": {"name": "r²SCAN, with Bader's analysis of the density", "program": "our DFT code", "known_error": "In our tests on over 100 crystals, our DFT code's and VASP's mean charges of an element differed by 0.01 e in the median, and by about 0.3 e at most, in perchlorates, where our DFT code's match a calculation with all the electrons."}, "notes": ["A Bader charge is not an oxidation state: in a salt it's usually smaller, and in an alloy it also counts how the atoms share the space.", "Our own script averages the atoms' charges, and gives any maximum of the density on a bond between two like atoms of a non-metal or metalloid to those atoms.", "Electrons between the atoms, as in an electride, count as an atom's unless the density has a maximum there.", "The values leave out spin–orbit coupling."], "structure": {"cell": {"a": 4.709, "c": 12.603}, "sites": [["Sr", "2a", 0, 0, 0], ["Mg", "4b", 0, 0.5, 0.2474], ["In", "2a", 0, 0, 0.3843], ["Sn", "2a", 0, 0, 0.6094]], "relaxed_in": "r²SCAN", "starting_structure": "a calculated one from the Open Quantum Materials Database"}, "values": {"mean_charges_e": {"Sr": 1.39, "Mg": 1.4, "In": -1.99, "Sn": -2.2}, "mean_basin_volumes_Å3": {"Sr": 22.2, "Mg": 9.0, "In": 48.8, "Sn": 50.8}}, "ground_state": {"method": "r²SCAN", "program": "our DFT code", "energy_above_hull_meV_per_atom": 0, "magnetic_order": "none"}, "run_times": {"this_property": ["Our DFT code, r²SCAN single point with Bader charges (5 atoms, 800 k-points): 16 s on 4 vCPUs (AMD EPYC)."]}}